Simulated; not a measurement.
{"formula": "Ag3BO3", "space_group": "R-3c", "property": "point defect", "of": {"defect": "Cl on O's site"}, "method": {"name": "r²SCAN supercell at one k-point, searched from several starting structures in PBEsol, corrected for its size, and set against HSE06's band edges", "program": "VASP 6.6.1, with our DFT code for the band edges and the permittivity, and pydefect 0.10.1 for the correction"}, "notes": ["Charges from +1 to −1 were calculated, in a supercell of 56 atoms whose images lie 9.9 Å apart. There, at one mean-value k-point, away from Γ, VASP relaxed eight defect structures with PBEsol, and then, with r²SCAN, the best at each charge that the defect held. A relaxation stops, often at its first step in the second functional, once it is predicted to gain under 4 meV more in the first or 8 meV in the second, and that gain is counted. One that runs out of steps may have up to 50 meV left. The size correction (after Kumagai and Oba) uses a static permittivity of 9.0 to 14.2 by axis.", "Only the nearest neighbours are listed, so longer bonds may be left out.", "The remaining notes are on the crystal's structure and ground state.", "r²SCAN puts Cu's and Ag's filled d levels too high, so such a compound's gap is typically 0.8 to 1.5 eV too narrow, and can close."], "caution": "Some of these results are doubtful; see the notes after them.", "structure": {"cell": {"a": 9.93, "c": 13.399}, "sites": [["Ag", "36f", 0.0025, 0.4945, 0.1232], ["B", "12c", 0, 0, 0.1252], ["O", "36f", 0.0093, 0.143, 0.1247]], "relaxed_in": "r²SCAN", "starting_structure": "a measured one from the Crystallography Open Database"}, "values": {"stable_charges": null, "transition_levels": null, "formation_energy_with_fermi_level_at_valence_band_top_eV": null, "formation_energy_with_fermi_level_in_mid_gap_eV": null}, "ground_state": {"method": "r²SCAN", "program": "our DFT code", "energy_above_hull_meV_per_atom": 0, "magnetic_order": "none"}, "notes_on_the_results": {"notes": ["The band edges are HSE06's, by our DFT code, 2.2 eV apart. Aligned by the mean electrostatic potential, HSE06's valence-band top lies 0.73 eV below r²SCAN's, and its conduction-band bottom 0.28 eV above r²SCAN's, whose gap is 1.20 eV with the supercell's settings. Unless it is said below, a deep level stays put while those edges move, so its depth changes by that edge's shift.", "The defect's levels aren't settled, since at a charge of −1 the whole cell rearranged. Started from the same rearrangement, the perfect supercell gains nothing that matters in PBEsol, so the rearrangement is the defect's own, and reaches too far for this cell.", "The study goes on without counting those runs of the defect, so none of the numbers below is settled. As the Fermi level rises through the gap, the defect's charge goes from +1 to 0. (+1/0) is shallow: no deeper state of its electron was found, and a hydrogen-like model with a calculated band mass of 0.59 free-electron masses binds it by roughly 0.073 eV.", "At a charge of +1, it has 1 B at 1.95 Å and 2 Ag at 2.44 Å, where O had 1 B at 1.38 Å and 2 Ag at 2.13 Å, and one Ag atom has moved 0.7 Å away from the defect's site.", "Formation energy, not settled: 2.71 eV with the Fermi level in mid-gap (1.61 eV at the valence-band top and 3.75 eV at the conduction-band bottom), with chemical potentials, counted from the elements at 0 K, of −1.23 eV for Cl and −0.35 eV for O, in equilibrium with solid AgCl from the Materials Project, solid Ag₃O from the Materials Project and solid Ag₃B₅O₉ from the Materials Project. By these energies the crystal can't form from O₂ at 1000 K and 1 bar (−1.10 eV for O), so the growth that needs the least of that gas is taken, whether or not it is the best.", "At a charge of −1 at least one starting structure didn't settle, or rearranged the whole cell, and is left out.", "These further numbers aren't settled. Another state at a charge of −1 isn't counted, since the whole cell rearranged. If it is counted, then by r²SCAN's own states, at +1 and −1, (+1/−1) lies 0.91 eV below the conduction-band bottom."], "on_the_method": {"known_error": "Twenty donors' levels were 0.15 eV from measured ones on average, but the seven deeper than 0.1 eV were 0.4 off and the worst 1.4; formation energies were 0.5 eV off for Schottky and Frenkel pairs, nearly all in halides, and a like calculation of neutral oxygen vacancies was 0.8 eV off."}}, "run_times": {"this_property": ["Our DFT code, r²SCAN single point (28 atoms, 32 k-points): 12 s on 4 vCPUs (AMD EPYC).", "Our DFT code, HSE06 single point with band energies (28 atoms, 50 k-points, bands at 2 k-points): 3.4 min on 16 vCPUs (AMD EPYC).", "Our DFT code, r²SCAN single point with band energies (28 atoms, 54 k-points, bands at 4 k-points): 17 s on 4 vCPUs (AMD EPYC).", "Our DFT code, r²SCAN DFPT Γ-point phonons, permittivity and Born charges with their ground state (28 atoms, 80 k-points, further k-points of its own for the field's response): 3.0 min on 16 vCPUs (AMD EPYC).", "pydefect, finite-size charge corrections, 9 runs: 2 to 3 s each on 4 vCPUs (AMD EPYC), summing to 21 s.", "Its runs, timed or not, include those on the perfect crystal, and any on an element, but not those behind its hull of competing phases."]}}